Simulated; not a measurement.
{"formula": "FrFeP", "space_group": "C2/m", "property": "band gap", "method": {"name": "HSE06, without phonons or spin–orbit coupling", "program": "dft", "known_error": "In our tests HSE06 closed several narrow gaps, of up to 0.3 eV, and an optical one of 0.75 eV. A zero can also be false where the real crystal has a lower symmetry."}, "notes": ["The run keeps the crystal's symmetry, so it could miss a gap that needs orbitals or charges to order.", "The remaining notes are on the crystal's structure and ground state.", "Nearly all the compounds of Fr from which the hull is built are copies of like elements' compounds, so a missing competing phase is likelier than usual.", "r²SCAN puts the magnetic metals Cr, Fe and Co too low in energy beside many of their compounds, so one that has been made can seem unstable, most of all where that element is among its competing phases.", "In square sheets of Fe in tetrahedra, r²SCAN gives moments that are too large, and often a gap. Real crystals with such sheets are mostly metals, with smaller moments or, as in FeSe and LiFeAs, no magnetic order.", "r²SCAN+rVV10 can give a metal moments that are too large, or that the real one lacks, and can choose the wrong order."], "caution": "The crystal's structure or ground state is in some doubt; see the notes after the results.", "structure": {"cell": {"a": 5.473, "b": 5.696, "c": 12.587, "beta": 102.17}, "sites": [["Fr", "4i", 0.1141, 0, 0.7198], ["Fe", "4g", 0, 0.25, 0], ["P", "4i", 0.2984, 0, 0.0997]], "relaxed_in": "r²SCAN+rVV10", "starting_structure": "a guess, made by putting other elements into a known structure and scaling its cell"}, "values": {"band_gap_eV": 0.0}, "ground_state": {"method": "r²SCAN+rVV10", "program": "dft", "energy_above_hull_meV_per_atom": 5, "band_gap_eV": 0.0, "band_gap_with_spin_orbit_eV": 0.0, "magnetic_order": "antiferromagnetic"}, "notes_on_the_results": {"notes": ["The remaining notes are on the crystal's structure and ground state.", "The crystal's relaxation began in space group P-1 with 6 atoms in the primitive cell, and ended within 0.03 Å of the higher symmetry of space group C2/m.", "In its magnetic order, a distortion shifts atoms by up to 0.03 Å, which is averaged out in the structure that is given."]}, "run_times": {"this_property": ["HSE06 single point with band energies (24 atoms, 8 k-points, bands at 3 k-points, spin-polarised): 2.1 min on 32 vCPUs (Intel Xeon).", "HSE06 single point (24 atoms, 8 k-points, spin-polarised): 1.7 min on 32 vCPUs (Intel Xeon).", "Together these used 2.1 vCPU-hours."]}}